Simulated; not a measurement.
{"formula": "KAcTiS4", "space_group": "P2_1/m", "property": "relaxed structure and formation energy", "method": {"name": "r²SCAN+rVV10", "program": "dft", "known_error": "On compounds with a large volume per atom in our tests, it missed measured formation enthalpies by 0.06 eV per atom and volumes by 1.7% on average."}, "notes": ["A learned potential took the relaxation's first steps, and DFT finished it. No distortion of lower symmetry was looked for, except any that an order of spins or orbitals brings, so the crystal may be unstable against one.", "The values with spin–orbit coupling rest on a further run, with no atom moved. All the others leave it out.", "The hull is built from a list of measured and predicted phases of these elements, in the same method. Most of those were relaxed by a learned potential and then loosely by DFT, which in a few left the potential's cell as it was.", "In our tests the cohesive energies of 22 transition metals missed by 0.4 eV per atom on average, and a compound carries its elements' errors in proportion.", "A label such as S1 counts that element's sites, in the structure's order.", "The formation energy is relative to bcc K, fcc Ac, ω-Ti (lower in r²SCAN+rVV10 than its usual form) and orthorhombic S₈.", "Our list of phases has no other structure of this formula, so none was compared.", "Actinium has no stable isotope, so this crystal is radioactive.", "The gap in r²SCAN+rVV10 is typically 20 to 30% too narrow, by our tests."], "values": {"formation_energy_eV_per_atom": -1.926, "energy_above_hull_meV_per_atom": 12, "cohesive_energy_eV_per_atom": 5.07, "band_gap_eV": 2.5, "gap_is_direct": false, "least_direct_gap_eV": 2.53, "density_g_per_cm3": 3.8, "volume_Å3_per_atom": 27.6, "magnetic_order": "none", "formation_energy_with_spin_orbit_eV_per_atom": -1.924, "band_gap_with_spin_orbit_eV": 2.5, "least_direct_gap_with_spin_orbit_eV": 2.52, "dimensions_of_bonding": 3, "is_polar": false, "nearest_neighbours_Å": {"Ti–S": 2.24, "Ac–S": 2.98, "K–S": 3.21}, "neighbours": {"K": "8 S at 3.21 to 3.48 Å", "Ac": "8 S (6 at 2.98 to 3.08 and 2 at 3.53 Å) and 2 Ti at 3.68 and 3.70 Å [1 more S at 4.20 Å]", "Ti": "4 S (1 at 2.24, 2 at 2.25 and 1 at 2.26 Å) and 2 Ac at 3.68 and 3.70 Å [TiS₄ tetrahedron, angles 100 to 116°]", "S1": "1 Ti at 2.26 Å, 3 Ac (1 at 3.07 and 2 at 3.53 Å) and 1 K at 3.28 Å", "S2": "1 Ti at 2.24 Å, 1 Ac at 2.98 Å and 3 K (1 at 3.21 and 2 at 3.48 Å)", "S3": "1 Ti at 2.25 Å, 2 Ac at 3.03 and 3.08 Å and 2 K at 3.42 and 3.43 Å"}, "shortest_distances_of_other_pairs_Å": {"K–Ti": 3.94}, "lowest_mixture_of_other_formulas": [{"formula": "KTi2S4", "space_group": "Pmmn", "share_of_atoms": 0.375, "formation_energy_eV_per_atom": -1.655, "structure_is_by_analogy": true}, {"formula": "KAc5S8", "space_group": "I-4", "share_of_atoms": 0.25, "formation_energy_eV_per_atom": -2.478, "structure_is_from": "OQMD"}, {"formula": "K2TiS3", "space_group": "C2/c", "share_of_atoms": 0.214, "formation_energy_eV_per_atom": -1.601, "structure_is_from": "the Materials Project"}, {"formula": "AcS2", "space_group": "Pnma", "share_of_atoms": 0.161, "formation_energy_eV_per_atom": -2.207, "structure_is_by_analogy": true}], "energy_above_that_mixture_meV_per_atom": 12}, "structure": {"cell": {"a": 6.984, "b": 6.686, "c": 8.688, "beta": 107.73}, "sites": [["K", "2e", 0.216, 0.25, 0.4313], ["Ac", "2e", 0.267, 0.25, 0.9442], ["Ti", "2e", 0.7115, 0.25, 0.8018], ["S", "2e", 0.8973, 0.25, 0.0648], ["S", "2e", 0.9141, 0.25, 0.6458], ["S", "4f", 0.5041, 0.0075, 0.235]], "relaxed_in": "r²SCAN+rVV10", "before_relaxation": {"source": "a calculated one from the Alexandria database", "space_group": "P2_1/m", "cell": {"a": 7.061, "b": 6.766, "c": 8.931, "beta": 106.73}, "sites": [["K", "2e", 0.2147, 0.25, 0.4305], ["Ac", "2e", 0.2689, 0.25, 0.945], ["Ti", "2e", 0.7192, 0.25, 0.8109], ["S", "2e", 0.9023, 0.25, 0.0641], ["S", "2e", 0.9225, 0.25, 0.6574], ["S", "4f", 0.4954, 0.006, 0.2241]]}}, "notes_on_the_results": {"notes": ["Through its 8 S, Ac shares edges with 4 Ac and 4 Ti, and corners with 2 Ac. Through its 4 S, Ti shares edges with 4 Ac. That count leaves out K.", "No moments survive from a start with parallel spins.", "The band gap is indirect, from a point near k = (0.35, 0, 0.32) to a point near k = (0.27, 0, 0). At their nearest, the two edges' k-points lie 0.28 Å⁻¹ apart. The least direct gap lies at a point near k = (0.25, 0, 0.06). Here k is in the reciprocal axes of the conventional cell."]}, "run_times": {"relaxation_and_ground_state": ["The learned potential PET-MAD, first guess at the structure, which DFT may not use (14 atoms): 17 s on 4 vCPUs (AMD EPYC).", "r²SCAN+rVV10 single point, 2 runs (14 atoms): 26 s (3×3×3 k-mesh) and 95 s (24 k-points, spin-polarised) on 4 vCPUs (Intel Xeon).", "r²SCAN+rVV10 single point (14 atoms, 96 k-points): 11 s on 16 vCPUs (Intel Xeon).", "r²SCAN+rVV10 relaxation (14 atoms, 24 k-points, 6 steps): 78 s on 16 vCPUs (Intel Xeon).", "r²SCAN+rVV10 single point with band energies, 2 runs (14 atoms, 24 k-points): 9 s (bands at 29 k-points) and 24 s (bands at 76 k-points) on 16 vCPUs.", "r²SCAN+rVV10 single point with band energies (14 atoms, 24 k-points, bands at 11 k-points): 38 s on 4 vCPUs (Intel Xeon).", "r²SCAN+rVV10+SOC single point with band energies (14 atoms, 3×3×3 k-mesh, bands at 13 k-points): 79 s on 16 vCPUs (Intel Xeon).", "Together these used 65 vCPU-minutes."]}}